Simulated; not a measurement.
{"formula": "LiTiO(PO4)", "space_group": "P-1", "property": "effective masses", "method": {"name": "r²SCAN without spin–orbit coupling or phonons, as the bare bands' conductivity masses, averaged over each edge's carriers at 300 K", "program": "The DFT code and BoltzTraP2 26.3.1"}, "notes": ["A carrier's mass is the harmonic mean over directions.", "The distance to the next band is the least at one k-point, among the states within 0.1 eV of the edge.", "Coordinates of k are in the reciprocal axes of the conventional cell.", "The remaining notes are on the crystal's structure and ground state.", "A real form can lie above another if it is made at high pressure or temperature. DFT can also misrank two forms, as r²SCAN puts rutile above anatase, and hcp Co above bcc.", "In a wide-gap oxide of Ti, V, Nb, Ta, Mo or W, the gap in r²SCAN is typically 0 to 15% below the measured edge of absorption, by our tests."], "caution": "Some of these results are doubtful; see the notes after them.", "structure": {"cell": {"a": 6.902, "b": 7.156, "c": 7.878, "alpha": 90.61, "beta": 91.4, "gamma": 117.05}, "sites": [["Li", "2i", 0.1915, 0.1884, 0.064], ["Li", "2i", 0.2886, 0.7083, 0.436], ["Ti", "2i", 0.252, 0.9813, 0.7369], ["Ti", "2i", 0.2543, 0.4835, 0.7621], ["P", "2i", 0.2311, 0.761, 0.0943], ["P", "2i", 0.2695, 0.2476, 0.4055], ["O", "2i", 0.0533, 0.0894, 0.3207], ["O", "2i", 0.0756, 0.6554, 0.239], ["O", "2i", 0.1469, 0.8854, 0.9799], ["O", "2i", 0.2291, 0.7406, 0.6681], ["O", "2i", 0.2452, 0.4189, 0.5095], ["O", "2i", 0.2674, 0.2595, 0.8303], ["O", "2i", 0.2594, 0.5947, 0.9886], ["O", "2i", 0.361, 0.1326, 0.522], ["O", "2i", 0.4201, 0.3445, 0.2564], ["O", "2i", 0.4463, 0.9126, 0.1826]], "relaxed_in": "r²SCAN", "starting_structure": "a measured one from the Crystallography Open Database"}, "values": {"electron_mass_mₑ": 6.4, "electron_masses_by_direction_mₑ": {"at 14° from [101]": 4.8, "at 10° from [1−1−1]": 6.7, "at 22° from [110]": 9.0}, "electron_density_of_states_mass_mₑ": 8.0, "effective_density_of_conduction_states_at_300_K_per_cm3": 5.6e+20, "conduction_bottom_at": "near k = (0.39, 0.02, 0.47)", "distance_to_the_next_conduction_band_eV": 0.0, "hole_mass_mₑ": 5.9, "hole_masses_by_direction_mₑ": {"at 10° from the normal to the bc plane": 2.7, "at 22° from [011]": 9.9, "at 15° from [01−1]": 27}, "hole_density_of_states_mass_mₑ": 9.3, "effective_density_of_valence_states_at_300_K_per_cm3": 7.1e+20, "valence_top_at": "near k = (−0.56, 0.23, 0.4)", "distance_to_the_next_valence_band_eV": 0.06}, "ground_state": {"method": "r²SCAN", "program": "dft", "energy_above_hull_meV_per_atom": 14, "magnetic_order": "none"}, "notes_on_the_results": {"notes": ["HSE06 puts the conduction bottom at zone-boundary point k = (0.5, 0, −0.5), so the electrons' masses may differ from these.", "HSE06 puts the valence top at zone-boundary point k = (0.5, 0, −0.5), so the holes' masses may differ from these.", "The remaining notes are on the crystal's structure and ground state.", "The crystal lies 14 meV per atom above another structure of this formula, a measured one (COD 1528405) in space group Pnma."], "on_the_method": {"known_error": "We have no test on bands as narrow as its electrons' and holes', whose masses depend strongly on the functional, and whose real carriers often hop as small polarons."}}, "run_times": {"this_property": ["r²SCAN single point with band energies, 6 runs (32 atoms, 36 k-points): from 9 s (bands at 2 k-points) to 40 s (bands at 320 k-points) on 16 vCPUs (AMD EPYC), summing to 2.3 min.", "BoltzTraP2, band interpolation and Boltzmann transport (32 atoms, 16 bands, 385 irreducible k-points): 11 s on 4 vCPUs (AMD EPYC).", "Together these used 38 vCPU-minutes."]}}